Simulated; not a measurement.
{"formula": "Li2Pt3B", "space_group": "P4_332", "property": "sound speeds, the Debye temperature, and rough estimates of the thermal conductivity", "method": {"name": "Christoffel's equation for sound, starting from the crystal as relaxed in r²SCAN+D3", "program": "dft", "in_general": "The elastic constants, from strained cells in the ground state's own method, give the speeds and the Debye temperature. Cahill's model gives the conductivity of a glass, and Slack's formula a rough one for the crystal, with no scattering calculated and the anharmonicity guessed from Poisson's ratio. In our test on 51 measured crystals, with r²SCAN's elastic constants, Slack's was typically off by a factor of 2.6, either way. The ground state's own program gives the stresses. Our own scripts fit the elastic constants to them, and apply the published formulas."}, "caution": "Some of these results are doubtful; see the notes after them.", "values": {"longitudinal_sound_speed_of_a_polycrystal_in_km/s": null, "shear_sound_speed_of_a_polycrystal_in_km/s": null, "Debye_mean_of_the_sound_speeds_in_km/s": null, "highest_sound_speed_in_any_direction_in_km/s": null, "lowest_sound_speed_in_any_direction_in_km/s": null, "acoustic_impedance_of_a_polycrystal_in_MRayl": null, "Debye_temperature_from_the_elastic_constants_in_K": null, "least_lattice_thermal_conductivity_at_300_K_by_Cahill's_model_in_W/(m_K)": null, "lattice_thermal_conductivity_at_300_K_by_Slack's_formula_in_W/(m_K)": null}, "structure": {"cell": {"a": 6.75}, "sites": [["Li", "8c", 0.4463, 0.4463, 0.4463], ["Pt", "12d", 0.125, 0.6883, 0.5617], ["B", "4a", 0.125, 0.125, 0.125]], "relaxed_in": "r²SCAN+D3", "starting_structure": "a measured one from the Crystallography Open Database"}, "notes_on_the_results": {"notes": ["Sound, from the elastic constants by the DFT code's r²SCAN+D3: there are no speeds to give.", "Stiffness: a strain of about 2% moves atoms by up to 0.19 Å, which gains up to 9 meV per atom, so the crystal is unstable or nearly so, and there are no reliable elastic constants.", "A linear fit to the stresses all the same gives, in GPa, C₁₁ = 215, C₁₂ = 149, C₄₄ = 58.9 (atoms relaxed under strains of about 2%). Hill's mean of those gives a bulk modulus of 171 GPa and a shear modulus of 46.7 GPa. These numbers may be far off, and don't count as results."]}, "run_times": {"this_calculation": ["r²SCAN+D3 relaxation in a fixed cell for the elastic constants, 2 runs (24 atoms, 10×10×10 k-mesh): 20 min (17 steps) and 29 min (15 steps) on 16 vCPUs.", "r²SCAN+D3 single point for the elastic constants (24 atoms, 10×10×10 k-mesh): 22 s on 16 vCPUs (AMD EPYC).", "Together these used 13 vCPU-hours."]}}